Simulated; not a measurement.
{"formula": "MnRhTiSe4", "space_group": "Cm", "property": "electric field gradients and quadrupole couplings", "method": {"name": "r²SCAN", "program": "dft", "known_error": "In our tests on 74 crystals, none a known magnet or with a U, 83 quadrupole couplings lay typically 10% from the measured ones, but small ones can be far off, and in four salts with nearly degenerate d orbitals Fe's Mössbauer splittings were mostly 1.6 to 3 times too large."}, "notes": ["The gradients are for atoms at rest. Vzz is the tensor's principal value of largest size. A coupling is the size of eQVzz/h, for the isotope's tabulated quadrupole moment Q (Stone, IAEA, INDC(NDS)-0833, 2021). A site's number counts its element's sites in the structure's order.", "The gradients are those of the magnetic state, whose order, uneven filling of the orbitals or slight distortion can give a site a gradient or an asymmetry that the structure's symmetry forbids. Where it makes a site's atoms differ, the largest is given. An NQR line leaves out the hyperfine field of that order, which would split it.", "The remaining notes are on the crystal's structure and ground state.", "Without a U, r²SCAN can turn an insulating sulfide or selenide with moments into a metal, as r²SCAN did GaV₄S₈ in our tests, though most such metals had no gap in HSE06 either.", "r²SCAN can give a metal moments that are too large, or that the real one lacks, and can choose the wrong order."], "caution": "Some of these results are doubtful; see the notes after them.", "values": {"sites": {"Mn": {"Vzz_1e21_V_per_m2": -1.79, "asymmetry": 0.05, "Vzz_axis": "at 51° to its shortest bond (to Se)", "isotope": "55Mn", "quadrupole_coupling_size_MHz": 14.3, "highest_NQR_line_MHz": 4.29}, "Rh": {"Vzz_1e21_V_per_m2": 0.97, "asymmetry": 0.38}, "Ti": {"Vzz_1e21_V_per_m2": -2.59, "asymmetry": 0.0, "isotope": "49Ti", "quadrupole_coupling_size_MHz": 15.5, "highest_NQR_line_MHz": 3.31}, "Se1": {"Vzz_1e21_V_per_m2": 17.2, "asymmetry": 0.27}, "Se2": {"Vzz_1e21_V_per_m2": 9.72, "asymmetry": 0.73}, "Se3": {"Vzz_1e21_V_per_m2": -10.3, "asymmetry": 0.16}, "Se4": {"Vzz_1e21_V_per_m2": -19.8, "asymmetry": 0.11}}}, "structure": {"cell": {"a": 13.627, "b": 3.622, "c": 6.224, "beta": 115.57}, "sites": [["Mn", "2a", 0, 0, 0], ["Rh", "2a", 0.2539, 0, 0.2916], ["Ti", "2a", 0.7456, 0, 0.6854], ["Se", "2a", 0.1146, 0, 0.4598], ["Se", "2a", 0.3567, 0, 0.0163], ["Se", "2a", 0.6402, 0, 0.985], ["Se", "2a", 0.8812, 0, 0.5307]], "relaxed_in": "r²SCAN", "starting_structure": "a calculated one from the Open Quantum Materials Database"}, "ground_state": {"method": "r²SCAN", "program": "dft", "energy_above_hull_meV_per_atom": 39, "magnetic_order": "ferrimagnetic"}, "notes_on_the_results": {"notes": ["By Löwdin's projections, Mn's d orbitals hold 5.43 electrons, and dxy + dx²−y² − (dxz + dyz)/2 − dz² is −0.06, with z along the axis of Vzz. These counts move charge from anions to cations, so they compare only between sites with like neighbours, and to about 0.03 electron. A positive imbalance makes Vzz more positive, but uneven p orbitals, which aren't counted, often outweigh it.", "At Rh, Ti, Se1, Se2, Se3 and Se4, a coarser mesh of k-points may change the gradient by up to a quarter, or by 0.04 × 10²¹ V/m² where it is small."]}, "run_times": {"this_property": ["r²SCAN single point with electric field gradients, 2 runs (7 atoms, spin-polarised): 2.4 min (1,500 k-points) and 3.6 min (3,000 k-points) on 16 vCPUs (AMD EPYC).", "r²SCAN single point (7 atoms, 768 k-points, spin-polarised): 80 s on 16 vCPUs (AMD EPYC).", "Together these used 1.9 vCPU-hours."]}}